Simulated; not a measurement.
{"formula": "LaCrN2", "space_group": "Cmce", "property": "band gap", "method": {"name": "HSE06, without phonons or spin–orbit coupling", "program": "dft", "known_error": "In our tests HSE06 left no gap in two magnets that are measured to have one of about 1 eV or more."}, "notes": ["The calculation keeps the crystal's symmetry, so it could miss a gap that needs orbitals or charges to order, or atoms to pair.", "The remaining notes are on the crystal's structure and ground state.", "r²SCAN can give a metal moments that are too large, or that the real one lacks, and can choose the wrong order."], "values": {"band_gap_eV": 0.0}, "structure": {"cell": {"a": 5.362, "b": 11.613, "c": 7.203}, "sites": [["La", "8f", 0, 0.1727, 0.0812], ["Cr", "8f", 0, 0.0627, 0.6495], ["N", "8e", 0.25, 0.3415, 0.25], ["N", "8f", 0, 0.1026, 0.3984]], "relaxed_in": "r²SCAN", "starting_structure": "a calculated one from the Alexandria database"}, "ground_state": {"method": "r²SCAN", "program": "dft", "energy_above_hull_meV_per_atom": 99, "band_gap_eV": 0.0, "magnetic_order": "antiferromagnetic"}, "run_times": {"this_property": ["HSE06 single point with band energies, 2 runs (32 atoms, 40 k-points, bands at 9 k-points, spin-polarised): 2.5 to 3.0 min each on 32 vCPUs (Intel Xeon).", "PBEsol+U single point, 4 runs (32 atoms, 8 k-points, spin-polarised): 15 to 24 s each on 4 vCPUs (Intel Xeon), summing to 75 s.", "PBEsol+U search for the lowest filling of the orbitals (32 atoms, 8 k-points, spin-polarised, light settings): 1.9 min on 4 vCPUs (Intel Xeon).", "Together these used 3.1 vCPU-hours."]}}